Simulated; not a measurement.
{"formula": "LaMgZnAl", "space_group": "F-43m", "property": "relaxed structure and formation energy", "method": {"name": "r²SCAN", "program": "dft", "known_error": "On alloys and other crystals with few anions or none in our tests, it missed measured formation enthalpies by 0.05 eV per atom and volumes by 1.5% on average. Its competing phases and elements may have used any of our builds. Put on one zero, their energies agreed within 0.13 meV per atom in nine of ten, but about one magnetic run in fifty ended in another state."}, "notes": ["A learned potential took the relaxation's first steps, and DFT finished it. No distortion of lower symmetry was looked for, except any that an order of spins or orbitals brings, so the crystal may be unstable against one.", "The hull is built from a list of measured and predicted phases of these elements, in the same method. Most of those were relaxed by a learned potential and then loosely by DFT, which in a few left the potential's cell as it was.", "The states at the Fermi level are averaged over about 0.1 eV.", "Our list of phases has no other structure of this formula, so none was compared."], "values": {"formation_energy_eV_per_atom": -0.286, "energy_above_hull_meV_per_atom": 97, "cohesive_energy_eV_per_atom": 2.96, "band_gap_eV": 0.0, "states_at_fermi_level_per_eV_per_atom": 0.3, "unenhanced_sommerfeld_coefficient_mJ_per_K2_per_mol_of_atoms": 0.7, "density_g_per_cm3": 4.68, "volume_Å3_per_atom": 22.67, "magnetic_order": "none", "dimensions_of_bonding": 3, "is_polar": false, "nearest_neighbours_Å": {"La–Al": 3.09, "La–Zn": 3.09, "Mg–Zn": 3.09}, "neighbours": {"La": "4 Zn at 3.09 Å, 4 Al at 3.09 Å and 6 Mg at 3.57 Å", "Mg": "4 Zn at 3.09 Å, 4 Al at 3.09 Å and 6 La at 3.57 Å", "Zn": "4 Mg at 3.09 Å and 4 La at 3.09 Å", "Al": "4 La at 3.09 Å and 4 Mg at 3.09 Å"}, "shortest_distances_of_other_pairs_Å": {"Zn–Al": 3.57}, "lowest_mixture_of_other_formulas": [{"formula": "LaZn2Al2", "space_group": "I4/mmm", "share_of_atoms": 0.312, "formation_energy_eV_per_atom": -0.507, "structure_is_from": "the Materials Project"}, {"formula": "LaMg3", "space_group": "Fm-3m", "share_of_atoms": 0.25, "formation_energy_eV_per_atom": -0.152, "structure_is_from": "the Materials Project"}, {"formula": "LaMgZn2", "space_group": "Fm-3m", "share_of_atoms": 0.25, "formation_energy_eV_per_atom": -0.341, "structure_is_from": "the Materials Project"}, {"formula": "LaAl2", "space_group": "Fd-3m", "share_of_atoms": 0.188, "formation_energy_eV_per_atom": -0.541, "structure_is_from": "the Materials Project"}], "energy_above_that_mixture_meV_per_atom": 97}, "structure": {"cell": {"a": 7.131}, "sites": [["La", "4a", 0, 0, 0], ["Mg", "4b", 0.5, 0.5, 0.5], ["Zn", "4c", 0.25, 0.25, 0.25], ["Al", "4d", 0.75, 0.75, 0.75]], "relaxed_in": "r²SCAN", "before_relaxation": {"source": "a calculated one from the Alexandria database", "space_group": "F-43m", "cell": {"a": 7.159}, "sites": [["La", "4a", 0, 0, 0], ["Mg", "4b", 0.5, 0.5, 0.5], ["Zn", "4c", 0.25, 0.25, 0.25], ["Al", "4d", 0.75, 0.75, 0.75]]}}, "notes_on_the_results": {"notes": ["The formation energy is relative to double hcp La, hcp Mg, hcp Zn and fcc Al.", "No lower state came from starting with parallel or opposed spins.", "It has no gap, as the valence and conduction bands overlap, by at least 0.55 eV."]}, "run_times": {"relaxation_and_ground_state": ["The learned potential PET-MAD, first guess at the structure, which DFT may not use (4 atoms): 9 s on 4 vCPUs (Intel Xeon).", "r²SCAN single point, 10 runs: from 4 s (4 atoms, 7×7×7 k-mesh, light settings) to 24 s (8 atoms, 256 k-points, spin-polarised, light settings) on 4 vCPUs (Intel Xeon), summing to 98 s.", "r²SCAN relaxation, 2 runs (4 atoms, 4 steps): 9 s (6×6×6 k-mesh) and 12 s (13×13×13 k-mesh) on 4 vCPUs (Intel Xeon).", "r²SCAN single point with band energies, 4 runs (4 atoms, 8×8×8 k-mesh): from 7 s (bands at 22 k-points) to 13 s (bands at 258 k-points) on 4 vCPUs (Intel Xeon), summing to 39 s.", "Together these used 11 vCPU-minutes."]}}